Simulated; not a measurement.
{"formula": "LaSc2Zn9", "space_group": "R-3m", "property": "Bader charges", "method": {"name": "r²SCAN, with Bader's analysis of the density", "program": "our DFT code", "known_error": "In our tests on over 100 crystals, our DFT code's and VASP's mean charges of an element differed by 0.01 e in the median, and by about 0.3 e at most, in perchlorates, where our DFT code's match a calculation with all the electrons."}, "notes": ["Sites are numbered by element in the order of the structure's list, and are given only where an element's atoms differ by 0.05 e or more.", "A Bader charge is not an oxidation state: in a salt it's usually smaller, and in an alloy it also counts how the atoms share the space.", "Our own script averages the atoms' charges, and gives any maximum of the density on a bond between two like atoms of a non-metal or metalloid to those atoms.", "Electrons between the atoms, as in an electride, count as an atom's unless the density has a maximum there."], "structure": {"cell": {"a": 5.319, "c": 25.238}, "sites": [["La", "3a", 0, 0, 0], ["Sc", "6c", 0, 0, 0.145], ["Zn", "3b", 0, 0, 0.5], ["Zn", "6c", 0, 0, 0.3353], ["Zn", "18h", 0.1626, 0.8374, 0.2473]], "relaxed_in": "r²SCAN", "starting_structure": "a calculated one from the Alexandria database"}, "values": {"mean_charges_e": {"La": 1.35, "Sc": 1.47, "Zn": -0.48}, "charges_of_unlike_sites_e": {"Zn1": -0.55, "Zn2": -0.28, "Zn3": -0.53}, "mean_basin_volumes_Å3": {"La": 22.2, "Sc": 12.6, "Zn": 17.6}}, "ground_state": {"method": "r²SCAN", "program": "our DFT code", "energy_above_hull_meV_per_atom": 10, "magnetic_order": "none"}, "run_times": {"this_property": ["Our DFT code, r²SCAN single point with Bader charges (12 atoms, 512 k-points): 35 s on 4 vCPUs (AMD EPYC)."]}}